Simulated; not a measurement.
{"property": "binding energies and charge levels of a defect pair", "host": "zinc-blende InP", "formula": "InP", "space_group": "F-43m", "defect": "Cd on a site of In next to Sn on a site of In", "symbol": "Cd_In–Sn_In", "method": "The defects' values and the gaps are calculated by DFT, and not measured. The main ones are the hybrid HSE06's, with r²SCAN's beside them where those were obtained. The program is the DFT code, a plane-wave PAW code, at 420 eV, with one mean-value k-point in each supercell. In every functional the cell is held at r²SCAN's lattice, and the host's sites and the distances between them are r²SCAN's. At each charge r²SCAN relaxed many starts in the small cell (sites, bonds made or broken, spins and random moves), and the best of those in the main cell. HSE06 then relaxed the best few at the charges that might be stable, with further starts where a carrier might settle on one atom. In the main cell the lowest states' energies add r²SCAN's change from that k-point to a 2×2×2 mesh. Charged cells have Kumagai and Oba's correction (Phys. Rev. B 89, 195205), by our own code, with the static permittivity. Band edges are the perfect crystal's in the same functional, a hybrid's from a coarse mesh plus r²SCAN's change to a fine one, and they aren't shifted to the measured gap. As a check of the size, r²SCAN's lowest structures were relaxed again in the large cell. There is no spin–orbit coupling, dispersion term or vibrational energy. Each run's spin is collinear and fixed. Open shells with no net spin were tried only on dangling bonds in a covalent crystal, or where some moments had turned over by themselves. Holes on separate anions were mostly tried only with parallel spins, so their net spin is undecided.", "known_error": "Against 60 measured levels of pairs, most of them in Si and none a deep one in an oxide, this method's HSE06 missed by 0.09 eV on average and by at most 0.42, so close levels or spins may be in the wrong order, and 14 of the 60 came out metastable or at or beyond a band's edge. Against 18 measured binding energies HSE06 missed by 0.21 eV on average and by at most 0.74, nearly always binding too strongly. Other functionals' values weren't checked against measurements. Levels in wide-gap oxides and nitrides are probably less sure, since they move with the share of exact exchange. The large cell moved about 95% of r²SCAN's levels and bindings by 0.09 eV or less, though it tends to move a layered host's further. Searching 61 defects again, with three times the random moves, found a lower state in HSE06 for 5 of them, by 0.2 to 0.5 eV, and at 7 of 183 stable charges.", "definitions": "The two parts are nearest neighbours of their kinds of site, and an interstitial lies beside its partner or on an atom beside it. A binding energy is the separate parts' energy less the pair's, so it's positive where they attract. At a fixed charge the parts share it in the cheapest way that their counted states allow, which may leave a hole (h⁺) or an electron (e⁻) to the crystal. At a given Fermi level each has its own stable charge, and electrons come and go at that level. A neutral defect is the lowest of its neutral state and its charged ones with their carriers given to the crystal, at the band's edge or self-trapped. Each charge has the lowest sites, shape and spin that were found for it, so a level may join states on unlike sites. Levels are thermodynamic. Stable charges, structures and unlabelled values are HSE06's. A level at or just beyond an edge is of a localised state, and may lie inside the real gap, above all where HSE06's is too narrow. Another functional's values are for the same charges, from its own valence band, and may lie outside its own gap. They're left out where no such state was obtained in it, or its lowest isn't counted. A state isn't counted if a carrier has over 30% of its weight spread on the far half of the atoms, so shallow, hydrogen-like levels are missing, and such a donor or acceptor shows as charged across the gap. Nor is one in which the host breaks down at an extreme charge, by joining its anions with more holes than the parts bring or by further atoms leaving their sites, though most that have a milder charge's shape do count, as do most pairs with v_O at +2. Such states weren't searched in full. A state's energy is its cell's less the perfect cell's, with its electrons exchanged at the valence band's top and no reservoir for its atoms. Its nearest atoms are in Å from its middle. An atom's moment is the spin in its share of the cell, which can be a neighbour's dangling bond's. A small v is a vacancy.", "notes_with_values_in_HSE06_unless_they_name_another_method": [], "band_gap_eV": {"HSE06": 1.35, "r2SCAN": 1.03}, "binding_energies": {"at_fixed_charge": [{"reaction": "Cd_In(-1) + Sn_In(+1) → Cd_In–Sn_In(0)", "binding_eV": {"HSE06": 0.31, "r2SCAN": 0.3, "r2SCAN_in_the_large_cell": 0.29}}], "by_fermi_level_in_HSE06": [{"fermi_level": "the valence band's top", "reaction": "Cd_In(-1) + Sn_In(+1) → Cd_In–Sn_In(0)", "binding_eV": {"HSE06": 0.31}}, {"fermi_level": "mid-gap", "reaction": "Cd_In(-1) + Sn_In(+1) → Cd_In–Sn_In(0)", "binding_eV": {"HSE06": 0.31}}, {"fermi_level": "the conduction band's bottom", "reaction": "Cd_In(-1) + Sn_In(+1) → Cd_In–Sn_In(0)", "binding_eV": {"HSE06": 0.31}}], "between_neutral_defects_in_HSE06": {"binding_eV": {"HSE06": 1.66}, "with_their_carriers_in_the_crystal": ["Cd_In(-1)", "Sn_In(+1)"]}, "further_apart_in_r2SCAN": {"charge": 0, "about": "Some pairings beyond nearest neighbours, on the nearest pair's kinds of site, each relaxed once at its spin, with no search. A negative energy means that it's bound more strongly.", "pairings": [{"sites_apart_Å": 5.91, "energy_above_the_nearest_pair_eV": {"r2SCAN": 0.1}}]}}, "stable_charges_in_HSE06": [0], "charge_transition_levels": [], "parts_alone": {"Cd_In": {"stable_charges_in_HSE06": [-1], "charge_transition_levels": []}, "Sn_In": {"stable_charges_in_HSE06": [1], "charge_transition_levels": []}}, "states": [{"method": "HSE06, with r²SCAN's change to the finer mesh in its energy", "charge": 0, "stable_for_fermi_levels_eV": [0.0, 1.35], "net_spin_μB": 0, "structure": "One Sn lies on a 4-fold site of In, with 4 P at 2.51 to 2.54 Å. One Cd lies on a 4-fold site of In, with 4 P at 2.55 to 2.60 Å. Those two atoms are 4.19 Å apart.", "energy_eV": {"HSE06": -3082.091}, "of_which_Kumagai_Oba_correction_eV": 0, "nearest_atoms": ["Sn 1.48 -1.48 -0.03", "Cd -1.48 1.48 0.03", "P 0.03 -0.03 -1.47", "P 2.96 -2.96 -1.46", "P 0.02 -2.94 1.46", "P 2.94 -0.02 1.46", "P -2.96 -0.01 1.48", "P 0.01 2.96 1.48", "P -2.94 2.94 -1.48"]}], "search": {"charges_tried": [-2, -1, 0, 1, 2], "r2SCAN_relaxations_in_the_small_cell": 205, "r2SCAN_relaxations_in_the_main_cell": 9, "HSE06_relaxations": 1}, "host_crystal": {"lattice": "relaxed in r²SCAN", "primitive_cell_Å": ["2.9536 -2.9536 0.0000", "-2.9536 0.0000 -2.9536", "2.9536 2.9536 0.0000"], "atoms_Å": ["In 0.0000 0.0000 0.0000", "P 1.4768 -1.4768 -1.4768"], "static_permittivity_in_r2SCAN_xx_yy_zz": [12.7, 12.7, 12.7], "supercells": {"small": {"atoms": 64, "nearest_image_Å": 11.8}, "main": {"atoms": 216, "nearest_image_Å": 17.7, "matrix": [[-3, -6, -3], [-3, 0, 3], [-3, 0, -3]], "k_point": [0.23, -0.23, -0.25]}, "large": {"atoms": 512, "nearest_image_Å": 23.6}}}, "run_times": ["search of many r²SCAN relaxations, four at a time, in the small cell, 9 runs (64 atoms): 688 to 1,902 s each on 16 vCPUs (AMD EPYC, Intel Xeon).", "r²SCAN relaxation, in the main cell, 11 runs: 4 to 15 s each on one H100.", "HSE06 band edges, in the primitive cell (2 atoms): 10 s on 32 vCPUs (AMD EPYC).", "r²SCAN band edges, in the primitive cell, 2 runs (2 atoms): 5 to 24 s each on 32 vCPUs (AMD EPYC).", "HSE06 relaxation, in the main cell, 2 runs: 12 to 15 s each on one H100.", "r²SCAN single point, in the main cell on 2×2×2 k-points, 5 runs: 8 to 9 s each on one H100.", "r²SCAN single point, in the main cell on 2×2×2 k-points: 356 s on 16 vCPUs (AMD EPYC).", "r²SCAN single point, in the main cell: 5 s on one H100.", "r²SCAN relaxation, in the large cell, 2 runs: 12 to 17 s each on one H100."]}